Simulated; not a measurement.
{"formula": "Cd3ZnTe4", "space_group": "P-43m", "property": "lattice thermal conductivity", "of": {"temperature_K": 300}, "method": {"name": "the phonons' Boltzmann equation with three-phonon, four-phonon and isotope scattering, and wave-like tunnelling between branches, on forces from r²SCAN+rVV10", "program": "The DFT code, phono3py 4.13 and FourPhonon 1.3, with our own scripts for the force constants", "known_error": "In our test of r²SCAN near 300 K on 44 crystals that are bonded in three dimensions, it lay typically 13% above single crystals' measured values and 50% above polycrystals', and one in ten was off by a factor of 2."}, "notes": ["The conductivity is the ordered model's. Scattering by disorder is left out, so the disordered alloy's may be several times lower, above all where it mixes unlike masses.", "The conductivity is a mean over directions, for the perfect lattice as it is at 0 K, whether or not that survives to this temperature.", "The force constants were fitted to the forces in 78 randomly displaced supercells, with Born charges found by perturbation theory with r²SCAN.", "The strongest bonds set the cubic forces' share, which says little of a loosely held atom.", "The carriers' medians are weighted by the heat that each mode carries, and that of the free path needn't be the product of the other two. These medians follow whichever modes still carry the heat, so more scattering can raise them.", "Branches are counted from the lowest at each wavevector.", "The phonons' mesh has 1,331 wavevectors, and a listed mode's share of the heat is that of all its equivalent wavevectors together. The modes nearest Γ also stand for the longer waves that the mesh misses, so their shares, and those of the lowest frequencies, depend on the mesh. The four-phonon rates are sampled at random, so the lifetime and share of a mode that is scattered mostly that way can be far off.", "Tunnelling between branches is in the conductivity, and is left out of the shares of the heat and of the medians. Tunnelling isn't calculated again for any figure in grains, with one isotope or without four-phonon scattering.", "The grains' walls are taken to scatter every phonon.", "Wavevectors q are in the reciprocal axes of the conventional cell.", "The values leave out spin–orbit coupling.", "The remaining notes are on the crystal's structure and ground state.", "The gap in r²SCAN+rVV10 is typically 20 to 30% too narrow, by our tests.", "With spin–orbit coupling a gap in r²SCAN+rVV10 is usually too narrow, so it needn't be nearer the real one than the gap without."], "structure": {"cell": {"a": 6.406}, "sites": [["Cd", "3c", 0, 0.5, 0.5], ["Zn", "1a", 0, 0, 0], ["Te", "4e", 0.2393, 0.2393, 0.2393]], "relaxed_in": "r²SCAN+rVV10", "starting_structure": "an ordered model of a disordered alloy, made by putting other elements into a structure from the Materials Project or the Crystallography Open Database and relaxing it with the learned potential PET-OMat"}, "values": {"conductivity_W_per_m_K": 4.3, "isotopically_pure_conductivity_W_per_m_K": 4.3, "conductivity_in_100_nm_grains_W_per_m_K": 2.3, "lattice_thermal_diffusivity_mm2_per_s": 3.5, "isochoric_heat_capacity_MJ_per_m3_K": 1.23, "heat_carriers": {"median_free_path_nm": 100, "median_speed_km_per_s": 1.6, "median_lifetime_ps": 68, "percent_of_heat_capacity_that_carries_half_the_heat": 1.2}, "frequency_below_which_heat_is_carried_cm-1": {"50%": 25, "90%": 64}, "percent_of_heat_by_frequency_cm-1": {"0 to 10": 11, "10 to 20": 19, "20 to 30": 31, "30 to 40": 17, "40 to 50": 8, "50 to 60": 3, "60 to 70": 3, "70 to 80": 2, "80 to 90": 2, "over 90": 5}, "percent_of_heat_by_branch": {"1": 28, "2": 27, "3": 19, "4": 1, "5": 2, "6": 5, "7 to 24": 19}, "modes_that_carry_the_most_heat": [{"branch": 3, "at": "q = (1/11, 1/11, 0)", "equivalent_wavevectors": 12, "frequency_cm-1": 23, "speed_km_per_s": 3.3, "lifetime_ps": 120, "percent_of_heat": 6.8}, {"branch": 3, "at": "q = (1/11, 0, 0)", "equivalent_wavevectors": 6, "frequency_cm-1": 15, "speed_km_per_s": 3.1, "lifetime_ps": 160, "percent_of_heat": 4.9}, {"branch": 1, "at": "q = (1/11, 0, 0)", "equivalent_wavevectors": 6, "frequency_cm-1": 9, "speed_km_per_s": 1.8, "lifetime_ps": 440, "percent_of_heat": 4.4}, {"branch": 2, "at": "q = (1/11, 0, 0)", "equivalent_wavevectors": 6, "frequency_cm-1": 9, "speed_km_per_s": 1.8, "lifetime_ps": 440, "percent_of_heat": 4.4}, {"branch": 1, "at": "q = (2/11, 1/11, 0)", "equivalent_wavevectors": 24, "frequency_cm-1": 15, "speed_km_per_s": 1.7, "lifetime_ps": 100, "percent_of_heat": 2.5}, {"branch": 2, "at": "q = (2/11, 1/11, 0)", "equivalent_wavevectors": 24, "frequency_cm-1": 20, "speed_km_per_s": 1.7, "lifetime_ps": 100, "percent_of_heat": 2.5}, {"branch": 2, "at": "q = (1/11, 1/11, 0)", "equivalent_wavevectors": 12, "frequency_cm-1": 14, "speed_km_per_s": 1.9, "lifetime_ps": 110, "percent_of_heat": 2.3}, {"branch": 1, "at": "q = (3/11, 2/11, 1/11)", "equivalent_wavevectors": 48, "frequency_cm-1": 23, "speed_km_per_s": 1.3, "lifetime_ps": 88, "percent_of_heat": 2.2}], "heat_capacity_weighted_anharmonic_linewidth_percent_of_frequency": 2.0, "cubic_forces_at_classical_thermal_displacements_percent_of_harmonic": 23, "four_phonon_percent_of_heat_carrying_phonons_scattering": 27, "tunnelling_percent_of_conductivity": 3}, "ground_state": {"method": "r²SCAN+rVV10", "program": "dft", "energy_above_hull_meV_per_atom": 8, "magnetic_order": "none"}, "notes_on_the_results": {"notes": ["The conductivity would be 44% higher without four-phonon scattering, and 1% lower in the relaxation-time approximation.", "Our own correction for the longest sound waves, which phono3py's mesh samples poorly, gives 11% of the conductivity.", "A separate calculation of its harmonic spectrum, by frozen waves, found no imaginary mode at its own wavevectors."]}, "run_times": {"this_property": ["Drawing of randomly displaced supercells: 1 s on 4 vCPUs (AMD EPYC).", "r²SCAN+rVV10 single point, 58 runs: from 7 s (24 atoms, 12 k-points) to 25 s (40 atoms, 12 k-points) on 16 vCPUs (AMD EPYC), summing to 13 min.", "r²SCAN+rVV10 single point, 24 runs: from 13 s to 26 s (both of those: 24 atoms, 2×2×2 k-mesh) on 4 vCPUs, summing to 9.0 min.", "r²SCAN DFPT permittivity and Born charges with their ground state (8 atoms, 5×5×5 k-mesh, 7×7×7 k-mesh for the density and further k-points of its own for the field's response): 44 s on 16 vCPUs (AMD EPYC).", "phono3py and FourPhonon, phonon Boltzmann transport with three-phonon scattering and randomly sampled four-phonon processes, after a fit of force constants to given forces (8 atoms, 1,331 three-phonon q-points): 60 s on 16 vCPUs (Intel Xeon).", "Together these used 4.5 vCPU-hours."]}}